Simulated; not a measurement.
{"formula": "Hf2InC", "space_group": "P6_3/mmc", "property": "relaxed structure and ground state", "method": {"name": "r²SCAN", "program": "VASP 6.6.1", "in_general": "The crystal is relaxed with density functional theory in VASP, a plane-wave PAW code, using r²SCAN, a meta-GGA functional, with spin. DFT starts from a learned potential's guess (PET-MAD or PET-OMat) where that lies near the starting structure, and from the starting structure too where the guess goes far. A few collinear magnetic orders are tried wherever a moment survives, and the relaxation keeps the starting symmetry unless such an order lowers it. All this is at 0 K, for perfectly ordered crystals, without zero-point energy, spin–orbit coupling, a Hubbard U or long-range dispersion forces. VASP gives the energies, forces and stresses, and our own optimiser moves the atoms and the cell, with the stress corrected for the finite cutoff.", "caveats": ["In tests, the formation energies of hafnium's oxides and nitrides differed by up to 0.07 eV per atom between programs that used the same functional."]}, "values": {"volume_Å3_per_atom": 17.56, "density_g_per_cm3": 11.44, "formation_energy_eV_per_atom": -0.83, "cohesive_energy_eV_per_atom": 6.55, "band_gap_eV": 0.0, "magnetic_order": "none"}, "structure": {"cell": {"a": 3.313, "c": 14.779}, "sites": [["Hf", "4f", "1/3", "2/3", 0.5823], ["In", "2c", "1/3", "2/3", 0.25], ["C", "2a", 0, 0, 0]], "relaxed_in": "r²SCAN", "starting_structure": "a calculated one from the Materials Project", "before_relaxation": {"space_group": "P6_3/mmc", "cell": {"a": 3.31, "c": 14.773}, "sites": [["Hf", "4f", "1/3", "2/3", 0.5823], ["In", "2c", "1/3", "2/3", 0.25], ["C", "2a", 0, 0, 0]]}}, "notes_on_the_results": {"notes": ["Relaxed Hf₂InC: space group P6_3/mmc, 8 atoms in the primitive cell, 17.56 Å³ per atom, 11.44 g/cm³", "Neighbours: Hf has 3 C at 2.27 Å, 9 Hf (3 at 3.09 and 6 at 3.31 Å) and 3 In at 3.13 Å. In has 6 Hf at 3.13 Å and 6 In at 3.31 Å [anticuboctahedron]. C has 6 Hf at 2.27 Å [CHf₆ octahedron, angles 86 to 94°].", "Formation energy: −0.830 eV per atom, from hcp Hf (space group P6_3/mmc), tetragonal In (space group I4/mmm) and graphite (space group P6_3/mmc).", "Magnetism: no moments. No lower state came from starting with parallel spins.", "Band gap (r²SCAN): none, so it is a metal. The density of states at the Fermi level, averaged over about 0.1 eV, is 0.24 per eV per atom."]}, "run_times": {"this_calculation": ["VASP, r²SCAN single point, 4 runs (8 atoms): from 82 s (300 k-points, light settings) to 3.5 min (300 k-points, spin-polarised, light settings) on 4 vCPUs (AMD EPYC), summing to 10 min.", "The learned potential PET-OMat, finite-difference Hessian to precondition DFT's relaxation, 2 runs (8 atoms): 8 s each on 4 vCPUs (AMD EPYC).", "VASP, r²SCAN relaxation (8 atoms, 162 k-points, 2 steps): 3.0 min on 4 vCPUs (AMD EPYC).", "VASP, r²SCAN relaxation (8 atoms, 432 k-points, 2 steps): 85 s on 16 vCPUs (AMD EPYC).", "VASP, r²SCAN single point with band energies (8 atoms, 432 k-points, bands at 96 k-points): 2.9 min on 16 vCPUs (AMD EPYC).", "Together these used 2.0 vCPU-hours."]}}